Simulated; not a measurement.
{"formula": "C16H18O6", "space_group": "P-1", "property": "band gap under pressure", "method": {"name": "r²SCAN+rVV10, from cells of slightly less and more volume with the shape and atoms relaxed, at 0 K", "program": "dft", "known_error": "In our tests of r²SCAN on nine mostly stiff crystals without moments, the gap's dE/d ln V was on average 1.0 eV from the measured one and its dE/dP 7 meV per GPa, though a soft crystal's error per GPa can be many times that."}, "notes": ["Its molecules, chains or layers are only weakly bound to one another, so the modulus, and any slope per GPa, is rough.", "The remaining notes are on the crystal's structure and ground state.", "In a crystal of molecules, the gap in r²SCAN+rVV10 was typically 35 to 45% narrower than by G₀W₀ in our tests."], "values": {"gap_slope_with_pressure_meV_per_GPa": -187, "gap_slope_with_log_volume_eV": 2.31, "least_direct_gap_slope_with_log_volume_eV": 1.17, "hydrostatic_bulk_modulus_GPa": 12.3}, "structure": {"cell": {"a": 4.741, "b": 5.569, "c": 13.343, "alpha": 102.32, "beta": 93.86, "gamma": 91.8}, "sites": [["C", "2i", -0.0138, 0.3373, 0.1839], ["C", "2i", 0.121, 0.1212, 0.1602], ["C", "2i", 0.2044, 0.6266, 0.7356], ["C", "2i", 0.3162, 0.2564, 0.5361], ["C", "2i", 0.3159, 0.0628, 0.0787], ["C", "2i", 0.3413, 0.2067, 0.0055], ["C", "2i", 0.4982, 0.3478, 0.635], ["C", "2i", 0.4774, 0.8544, 0.072], ["H", "2i", 0.0611, -0.0016, 0.7386], ["H", "2i", 0.0252, 0.4867, 0.1461], ["H", "2i", 0.1715, 0.396, 0.5219], ["H", "2i", 0.1933, 0.0903, 0.5402], ["H", "2i", 0.2136, 0.3652, 0.0073], ["H", "2i", 0.4486, 0.2135, 0.4713], ["H", "2i", 0.3693, 0.7943, 0.3456], ["H", "2i", 0.3706, 0.4894, 0.367], ["H", "2i", 0.4666, 0.7452, 0.1298], ["O", "2i", 0.0809, 0.9423, 0.2105], ["O", "2i", 0.2585, 0.7807, 0.6839], ["O", "2i", 0.3215, 0.4072, 0.7208]], "relaxed_in": "r²SCAN+rVV10", "starting_structure": "a measured one from the Crystallography Open Database"}, "ground_state": {"method": "r²SCAN+rVV10", "program": "dft", "energy_above_hull_meV_per_atom": 178, "band_gap_eV": 2.42, "magnetic_order": "none"}, "notes_on_the_results": {"notes": ["With 2% less and more volume (steps of 0.02 in ln V), and the shape and atoms relaxed, the pressure changes by +0.27 and −0.22 GPa, which is a bulk modulus of 12.3 GPa. Each 1% of volume changes a by 0.46%, b by 0.21% and c by 0.31%, and the angles too.", "The r²SCAN+rVV10 gap changes by −47 meV when squeezed and by +45 meV when stretched, so dE/d ln V is 2.31 eV and dE/dP is −187.1 meV per GPa.", "The least direct gap changes by −24 meV when squeezed and by +23 meV when stretched, so its dE/d ln V is 1.17 eV and its dE/dP is −94.6 meV per GPa.", "The remaining notes are on the crystal's structure and ground state.", "Its volume ends 9% smaller than in the measured structure from which it began. The calculation leaves out thermal and zero-point expansion."]}, "run_times": {"this_property": ["r²SCAN+rVV10 relaxation in a fixed cell, 11 runs (40 atoms, 140 k-points): from 14 s (1 step) to 2.0 min (9 steps) on 16 vCPUs, summing to 11 min.", "r²SCAN+rVV10 single point with band energies, 3 runs (40 atoms, 32 k-points, bands at 57 k-points): 12 to 17 s each on 16 vCPUs (Intel Xeon), summing to 43 s.", "Together these used 3.0 vCPU-hours."]}}